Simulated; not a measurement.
{"formula": "CaB4O7", "space_group": "P2_1/c", "property": "an error bar on a formation energy", "method": {"name": "BEEF-vdW's ensemble, starting from the crystal as relaxed in r²SCAN", "program": "VASP 6.6.1", "settings": {"compare": "elements"}, "run_in": "BEEF-vdW", "as_run": ["Energies in BEEF-vdW, by VASP. Each spread is one standard deviation over its ensemble of functionals, with the structures and densities held.", "The crystal was relaxed again in BEEF-vdW, and its volume grew by 4.4%."], "by_quantity": ["formation energy: BEEF-vdW, with its ensemble's spread"], "in_general": "The crystal, its elements and competing phases are relaxed in BEEF-vdW, which has an ensemble of variants (Wellendorff et al., 2012). All variants are GGAs with the same dispersion, so their spread misses shared errors. Of our 124 nonmagnetic compounds, 65% had a measured enthalpy within one spread. BEEF-vdW's formation enthalpies averaged 0.18 eV per atom too shallow for insulators, 0.12 for carbides, nitrides and borides, and about right for intermetallics. VASP gives the energies, their parts, forces and stresses, and ASE makes the ensemble's members from the parts. Our own scripts step the structures to their minima, take differences between phases, and work out the members' spread and shares."}, "notes": ["Energies in BEEF-vdW, by VASP. Each spread is one standard deviation over its ensemble of functionals, with the structures and densities held.", "It wasn't set against any competing phase."], "values": {"formation_energy_in_BEEF-vdW_in_eV_per_atom": -2.602, "spread_of_the_formation_energy_over_BEEF-vdW's_ensemble_in_eV_per_atom": 0.235}, "structure": {"cell": {"a": 7.812, "b": 9.88, "c": 14.395, "beta": 121.37}, "sites": [["Ca", "4e", 0.0145, 0.1165, 0.3464], ["Ca", "4e", 0.3597, 0.0812, 0.0637], ["B", "4e", 0.083, 0.5696, 0.6809], ["B", "4e", 0.1257, 0.7098, 0.5501], ["B", "4e", 0.2238, 0.1086, 0.8017], ["B", "4e", 0.2246, 0.179, 0.2087], ["B", "4e", 0.2751, 0.6726, 0.8676], ["B", "4e", 0.2904, 0.5851, 0.0344], ["B", "4e", 0.3018, 0.1079, 0.6529], ["B", "4e", 0.4363, 0.7076, 0.5412], ["O", "4e", 0.0088, 0.1483, 0.9264], ["O", "4e", 0.0723, 0.0256, 0.8019], ["O", "4e", 0.1222, 0.6521, 0.0431], ["O", "4e", 0.1526, 0.2489, 0.2629], ["O", "4e", 0.198, 0.0471, 0.1782], ["O", "4e", 0.2181, 0.577, 0.9154], ["O", "4e", 0.2177, 0.6702, 0.7604], ["O", "4e", 0.2592, 0.6369, 0.5379], ["O", "4e", 0.2695, 0.0378, 0.7242], ["O", "4e", 0.3105, 0.0545, 0.5695], ["O", "4e", 0.3163, 0.2483, 0.6625], ["O", "4e", 0.3878, 0.7189, 0.427], ["O", "4e", 0.3999, 0.1105, 0.9102], ["O", "4e", 0.4675, 0.6643, 0.0918]], "relaxed_in": "r²SCAN", "starting_structure": "a measured one from the Crystallography Open Database"}, "notes_on_the_results": {"notes": ["The crystal was relaxed again in BEEF-vdW, and its volume grew by 4.4%.", "Formation energy: −2.602 eV per atom, with a spread of 0.235, from fcc Ca (space group Fm-3m), α-rhombohedral B (space group R-3m) and O₂ molecules."], "on_the_method": {"uncertainty_of_the_calculation": {"formation energy": "0.24 eV per atom"}}}, "run_times": {"this_calculation": ["VASP, BEEF-vdW single point, 2 runs (96 atoms): 4.8 min (6 k-points, light settings) and 20 min (24 k-points) on 32 vCPUs (AMD EPYC).", "The learned potential PET-OMat, finite-difference Hessian to precondition DFT's relaxation (96 atoms): 47 s on 4 vCPUs (AMD EPYC).", "VASP, BEEF-vdW relaxation (96 atoms, 6 k-points, 5 steps): 35 min on 32 vCPUs (AMD EPYC).", "VASP, BEEF-vdW single point with its error ensemble (96 atoms, 24 k-points): 23 min on 32 vCPUs (AMD EPYC).", "VASP, BEEF-vdW single point with its error ensemble, 3 runs: from 15 s (1 atom, 14×14×14 k-mesh) to 4.4 min (2 atoms, 1 k-point, spin-polarised) on 16 vCPUs (AMD EPYC), summing to 5.2 min.", "Together these used 46 vCPU-hours."]}}